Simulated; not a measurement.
{"formula": "K3CoF6", "space_group": "C2/m", "property": "electric field gradients and quadrupole couplings", "method": {"name": "r²SCAN+U (U = 2.3 eV on Co)", "program": "dft", "known_error": "In our tests on 74 crystals, none a known magnet or with a U, 83 quadrupole couplings lay typically 10% from the measured ones, but small ones can be far off, and in four salts with nearly degenerate d orbitals Fe's Mössbauer splittings were mostly 1.6 to 3 times too large."}, "notes": ["The gradients are for atoms at rest. Vzz is the tensor's principal value of largest size. A coupling is the size of eQVzz/h, for the isotope's tabulated quadrupole moment Q (Stone, IAEA, INDC(NDS)-0833, 2021). A site's number counts its element's sites in the structure's order.", "The gradients are those of the magnetic state, whose order, uneven filling of the orbitals or slight distortion can give a site a gradient or an asymmetry that the structure's symmetry forbids. Where it makes a site's atoms differ, the largest is given. An NQR line leaves out the hyperfine field of that order, which would split it.", "The remaining notes are on the crystal's structure and ground state.", "In our tests on five chlorides and bromides, the gap in r²SCAN with a U was up to 1.5 eV too narrow. We have tested no fluoride, whose gap may be several eV too narrow.", "r²SCAN+U can choose the wrong magnetic order, or give one to a crystal that really has none.", "With a U, an order of the d orbitals can distort a crystal far more than it really does."], "caution": "Some of these results are doubtful; see the notes after them.", "structure": {"cell": {"a": 10.35, "b": 6.025, "c": 6.216, "beta": 122.82}, "sites": [["K", "2a", 0, 0, 0], ["K", "4i", 0.2415, 0, 0.7308], ["Co", "2d", 0, 0.5, 0.5], ["F", "4i", 0.2909, 0, 0.1975], ["F", "8j", 0.055, 0.2738, 0.349]], "relaxed_in": "r²SCAN+U (U = 2.3 eV on Co)", "starting_structure": "a calculated one from the Materials Cloud three-dimensional crystals database, as copied in the data set Massive Atomic Diversity"}, "values": {"sites": {"K1": {"Vzz_1e21_V_per_m2": -1.66, "asymmetry": 0.36, "isotope": "39K", "quadrupole_coupling_size_MHz": 2.42, "highest_NQR_line_MHz": 1.24}, "K2": {"Vzz_1e21_V_per_m2": -1.27, "asymmetry": 0.82, "isotope": "39K", "quadrupole_coupling_size_MHz": 1.86, "highest_NQR_line_MHz": 1.03}, "Co": {"Vzz_1e21_V_per_m2": 23.9, "asymmetry": 0.12, "Vzz_axis": "along b", "isotope": "59Co", "quadrupole_coupling_size_MHz": 242, "highest_NQR_line_MHz": 51.8}, "F1": {"Vzz_1e21_V_per_m2": 7.08, "asymmetry": 0.45}, "F2": {"Vzz_1e21_V_per_m2": 7.17, "asymmetry": 0.24}}}, "ground_state": {"method": "r²SCAN+U", "program": "dft", "energy_above_hull_meV_per_atom": 6, "magnetic_order": "antiferromagnetic"}, "notes_on_the_results": {"notes": ["By Löwdin's projections, Co's d orbitals hold 6.69 electrons, and dxy + dx²−y² − (dxz + dyz)/2 − dz² is +0.80, with z along the axis of Vzz. These counts move charge from anions to cations, so they compare only between sites with like neighbours, and to about 0.03 electron. A positive imbalance makes Vzz more positive, but uneven p orbitals, which aren't counted, often outweigh it.", "Where the asymmetry is near 1, Vzz's sign and axis say little.", "The remaining notes are on the crystal's structure and ground state.", "The crystal's relaxation began in space group Fm-3m with 10 atoms in the primitive cell, and didn't keep that symmetry.", "The crystal lies 6 meV per atom above another structure of this formula, one built by analogy with a form of Na₃NiF₆, in space group P2_1/c.", "The electrons with a U may settle in several states, and this is the lowest that a search found in this cell."]}, "run_times": {"this_property": ["r²SCAN+U single point with electric field gradients (20 atoms, 120 k-points, spin-polarised): 30 s on 16 vCPUs (AMD EPYC).", "r²SCAN+U single point (20 atoms, 120 k-points, spin-polarised): 33 s on 16 vCPUs (AMD EPYC).", "Together these used 17 vCPU-minutes."]}}